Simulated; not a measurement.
{"formula": "Y3NiZn3Ge2", "space_group": "P-62m", "property": "electric field gradients and quadrupole couplings", "method": {"name": "r²SCAN", "program": "our DFT code", "known_error": "In our tests on 74 crystals, 83 quadrupole couplings of various elements lay typically 10% from the measured ones, and within 25% four times in five, though small ones can be far off."}, "notes": ["The gradients are for atoms at rest. Vzz is the tensor's principal value of largest size. A coupling is the size of eQVzz/h, for the isotope's tabulated quadrupole moment Q (Stone, IAEA, INDC(NDS)-0833, 2021).", "The gradient at Ni is less sure than the known error says. In our repeats of gradients over 0.3 × 10²¹ V/m² that passed our other checks, our DFT code's and VASP's sizes differed by over a quarter at 17 of 48 sites of Ni and 12 of 44 of Ir, against 4% of all others."], "caution": "Some of these results are doubtful; see the notes after them.", "values": {"sites": {"Y": {"Vzz_1e21_V_per_m2": -2.36, "asymmetry": 0.3}, "Ni": {"Vzz_1e21_V_per_m2": 0.69, "asymmetry": 0.0, "isotope": "61Ni", "quadrupole_coupling_size_MHz": 2.7, "highest_NQR_line_MHz": 1.35}, "Zn": {"Vzz_1e21_V_per_m2": -4.99, "asymmetry": 0.27, "Vzz_axis": "along c", "isotope": "67Zn", "quadrupole_coupling_size_MHz": 14.7, "highest_NQR_line_MHz": 4.35}, "Ge": {"Vzz_1e21_V_per_m2": -10.2, "asymmetry": 0.0, "isotope": "73Ge", "quadrupole_coupling_size_MHz": 48.4, "highest_NQR_line_MHz": 8.06}}}, "structure": {"cell": {"a": 6.829, "c": 4.211}, "sites": [["Y", "3f", 0.403, 0, 0], ["Ni", "1a", 0, 0, 0], ["Zn", "3g", 0.7729, 0, 0.5], ["Ge", "2d", "1/3", "2/3", 0.5]], "relaxed_in": "r²SCAN", "starting_structure": "a calculated one, made by putting other elements into a structure from the Materials Project or the Crystallography Open Database and relaxing it with the learned potential PET-OMat"}, "ground_state": {"method": "r²SCAN", "program": "our DFT code", "energy_above_hull_meV_per_atom": 0, "magnetic_order": "none"}, "notes_on_the_results": {"notes": ["At Y, Ni and Ge, a coarser mesh of k-points may change the gradient by up to a quarter, or by 0.04 × 10²¹ V/m² where it is small."]}, "run_times": {"this_property": ["Our DFT code, r²SCAN single point with electric field gradients (9 atoms, 2,736 k-points): 25 s on 16 vCPUs (AMD EPYC).", "Our DFT code, r²SCAN single point with electric field gradients (9 atoms, 1,500 k-points): 47 s on 4 vCPUs (AMD EPYC).", "Together these used 9.8 vCPU-minutes."]}}